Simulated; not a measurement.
{"formula": "Li4CuTaO6", "space_group": "C2", "property": "relaxed structure and formation energy", "method": {"name": "r²SCAN", "program": "dft", "known_error": "On oxides and halides in our tests, it missed measured formation enthalpies by 0.07 eV per atom and volumes by 1% on average. Its competing phases and elements may have used any of our builds. Put on one zero, their energies agreed within 0.13 meV per atom in nine of ten, but about one magnetic run in fifty ended in another state."}, "notes": ["A learned potential took the relaxation's first steps, and DFT finished it. No distortion of lower symmetry was looked for, except any that an order of spins or orbitals brings, so the crystal may be unstable against one.", "The values with spin–orbit coupling rest on a further run, with no atom moved and the spins started along c. All the others leave it out.", "The hull is built from a list of measured and predicted phases of these elements, in the same method. Most of those were relaxed by a learned potential and then loosely by DFT, which in a few left the potential's cell as it was.", "In our tests the cohesive energies of 22 transition metals missed by 0.4 eV per atom on average, and a compound carries its elements' errors in proportion.", "A label such as Li1 counts that element's sites, in the structure's order.", "The formation energy is relative to bcc Li, fcc Cu, bcc Ta and O₂ molecules.", "Our list of phases has no other structure of this formula, so none was compared.", "Its gap is called direct or indirect in the zone of the magnetic cell, which is twice as large as the crystal's primitive cell and folds its bands.", "r²SCAN can choose the wrong magnetic order, or give one to a crystal that really has none."], "caution": "Some of these results are doubtful; see the notes after them.", "values": {"formation_energy_eV_per_atom": -2.199, "energy_above_hull_meV_per_atom": 34, "cohesive_energy_eV_per_atom": 5.13, "band_gap_eV": 1.51, "gap_is_direct": false, "least_direct_gap_eV": 1.54, "density_g_per_cm3": 5.65, "volume_Å3_per_atom": 9.01, "magnetic_order": "antiferromagnetic", "kind_of_order_is_decided_in_this_method": true, "net_moment_μB_per_formula_unit": 0.0, "formation_energy_with_spin_orbit_eV_per_atom": -2.199, "band_gap_with_spin_orbit_eV": 1.51, "dimensions_of_bonding": 3, "is_polar": true, "nearest_neighbours_Å": {"Cu–O": 1.99, "Ta–O": 1.99, "Li–O": 2.04}, "neighbours": {"Li1": "6 O (2 at 2.04, 2 at 2.06 and 2 at 2.31 Å) [LiO₆ octahedron, uneven bonds, angles 81 to 98°]", "Li2, Li3 and Li4": "6 O at 2.07 to 2.17 Å [LiO₆ octahedron, angles 83 to 98°]", "Cu": "6 O (2 at 1.99, 2 at 2.00 and 2 at 2.02 Å) [CuO₆ octahedron, angles 85 to 92°]", "Ta": "6 O at 1.99 Å [TaO₆ octahedron, angles 85 to 92°]", "O1, O2 and O3": "1 Ta at 1.99 Å, 1 Cu at 1.99 to 2.02 Å and 4 Li at 2.04 to 2.31 Å"}, "shortest_distances_of_other_pairs_Å": {"Li–Li": 2.77, "Li–Cu": 2.86, "Li–Ta": 2.93, "Cu–Ta": 2.94}, "lowest_mixture_of_other_formulas": [{"formula": "Li3TaO4", "space_group": "C2/c", "share_of_atoms": 0.667, "formation_energy_eV_per_atom": -2.71, "structure_is_from": "the Materials Project"}, {"formula": "LiCuO2", "space_group": "P2_1/c", "share_of_atoms": 0.333, "formation_energy_eV_per_atom": -1.28, "structure_is_from": "OQMD"}], "energy_above_that_mixture_meV_per_atom": 34}, "structure": {"cell": {"a": 5.085, "b": 8.821, "c": 5.104, "beta": 109.14}, "sites": [["Li", "2a", 0, 0, 0], ["Li", "2a", 0, 0.3141, 0], ["Li", "2a", 0, 0.6335, 0], ["Li", "2b", 0, 0.479, 0.5], ["Cu", "2b", 0, 0.1466, 0.5], ["Ta", "2b", 0, 0.8134, 0.5], ["O", "4c", 0.2254, 0.978, 0.7361], ["O", "4c", 0.2468, 0.8034, 0.2691], ["O", "4c", 0.2494, 0.1561, 0.2676]], "relaxed_in": "r²SCAN", "before_relaxation": {"source": "a calculated one from the Open Quantum Materials Database", "space_group": "C2", "cell": {"a": 5.073, "b": 8.781, "c": 5.097, "beta": 109.34}, "sites": [["Li", "2a", 0, 0, 0], ["Li", "2a", 0, 0.3184, 0], ["Li", "2a", 0, 0.6371, 0], ["Li", "2b", 0, 0.4836, 0.5], ["Cu", "2b", 0, 0.1512, 0.5], ["Ta", "2b", 0, 0.8175, 0.5], ["O", "4c", 0.2301, 0.9828, 0.7383], ["O", "4c", 0.2459, 0.8096, 0.2647], ["O", "4c", 0.2486, 0.1589, 0.2656]]}}, "notes_on_the_results": {"notes": ["Through their 6 O, Li1 to Li3 each share edges with 8 Li, 2 Cu and 2 Ta, and corners with 2 Li (Li–O–Li 172 to 174°), 2 Cu and 2 Ta. Through its 6 O, Li4 shares edges with 6 Li, 3 Cu and 3 Ta, and corners with 6 Li (Li–O–Li 172 to 174°). Through its 6 O, Cu shares edges with 9 Li and 3 Ta, and corners with 6 Li. Through its 6 O, Ta shares edges with 9 Li and 3 Cu, and corners with 6 Li.", "Without a U, the gap in r²SCAN of a compound with moments on an open d shell can be several times too narrow."]}, "run_times": {"relaxation_and_ground_state": ["The learned potential PET-MAD, first guess at the structure, which DFT may not use (12 atoms): 18 s on 4 vCPUs (AMD EPYC).", "r²SCAN single point, 10 runs: from 11 s (12 atoms, 100 k-points, light settings) to 66 s (24 atoms, 48 k-points, spin-polarised, light settings) on 4 vCPUs (Intel Xeon), summing to 6.4 min.", "r²SCAN single point, 5 runs (spin-polarised): from 14 s (24 atoms, 48 k-points, light settings) to 32 s (24 atoms, 64 k-points, light settings) on 16 vCPUs (Intel Xeon), summing to 1.9 min.", "r²SCAN relaxation (12 atoms, 192 k-points, spin-polarised, 7 steps): 30 s on 16 vCPUs (Intel Xeon).", "r²SCAN single point with band energies, 5 runs (24 atoms, spin-polarised): from 12 s (30 k-points, bands at 13 k-points) to 62 s (225 k-points, bands at 79 k-points) on 16 vCPUs (Intel Xeon), summing to 3.0 min.", "r²SCAN+SOC single point with band energies (24 atoms, 30 k-points, bands at 13 k-points): 34 s on 16 vCPUs (Intel Xeon).", "Together these used 2.0 vCPU-hours."]}}